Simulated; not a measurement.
{"formula": "Cd4Te3Se", "space_group": "Pmm2", "property": "second-order optical susceptibility", "method": {"name": "r²SCAN perturbation theory to third order, for the electrons at low frequency with the ions held, on the structure from r²SCAN+rVV10", "program": "The DFT code, with our own scripts for the figures over directions", "known_error": "In our tests on CdTe, ZnGeP₂, GaAs and ZnO, whose gaps in r²SCAN are under 1.5 eV, the largest entries were 1.2, 1.2, 1.35 and 3.2 times those measured with infrared light (ZnO's by Zu et al., arXiv:2304.14532), and a smaller entry was far rougher."}, "notes": ["The response has local fields but no excitons, and keeps r²SCAN's own gap, which is about 1.0 eV on its k-mesh, though a mesh can miss the band edges.", "d is half of χ⁽²⁾, in Voigt's notation with x, y and z along a, b and c. Symmetry, and Kleinman's at low frequency, gives the entries that aren't listed, and all change sign in the inverted crystal.", "A powder's d is Kurtz and Perry's root mean square over orientations, which ignores phase matching. The largest d is a size, without its sign.", "A direction in square brackets is a lattice vector's.", "The values leave out spin–orbit coupling.", "The remaining notes are on the crystal's structure and ground state.", "Without spin–orbit coupling, a narrow gap in r²SCAN+rVV10 of a compound of Sb, Te, Hg or Tl can be too wide as well as too narrow.", "With spin–orbit coupling a gap in r²SCAN+rVV10 is usually too narrow, so it needn't be nearer the real one than the gap without."], "values": {"powder_d_pm_per_V": 50.9, "largest_d_with_pump_and_harmonic_polarised_alike_pm_per_V": 70.8, "light_polarised_for_that_d": "along [011]", "d_pm_per_V": {"d32": -61.3, "d31": 59.2, "d33": 0.17}, "refractive_indices_for_light_polarised": {"along a": 2.707, "along b": 2.711, "along c": 2.704}, "miller_ratio_pm_per_V": 0.201}, "structure": {"cell": {"a": 4.538, "b": 9.084, "c": 6.394}, "sites": [["Cd", "1a", 0, 0, 0], ["Cd", "1b", 0, 0.5, 0.0353], ["Cd", "2h", 0.5, 0.2618, 0.5], ["Te", "1c", 0.5, 0, 0.2603], ["Te", "2g", 0, 0.2581, 0.7595], ["Se", "1d", 0.5, 0.5, 0.2581]], "relaxed_in": "r²SCAN+rVV10", "starting_structure": "a calculated one from the Materials Project"}, "ground_state": {"method": "r²SCAN+rVV10", "program": "dft", "energy_above_hull_meV_per_atom": 8, "magnetic_order": "none"}, "notes_on_the_results": {"notes": ["Miller's ratio is the powder's d over the cube of the mean linear susceptibility. The run bounds its own numerical error at 0.06 pm/V in an entry of d."]}, "run_times": {"this_property": ["r²SCAN DFPT Raman tensors and χ⁽²⁾ with their ground state (8 atoms, 60 k-points, 980-point k-mesh for the density and further k-points of its own for the field's response): 16 min on 16 vCPUs (AMD EPYC)."]}}